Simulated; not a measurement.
{"formula": "Cd12Ge17B8O58", "space_group": "P-4", "property": "an insulator's optical gap, which is its quasiparticle gap less the exciton's binding", "method": {"name": "G₀W₀ with the Bethe–Salpeter equation, starting from the crystal as relaxed in r²SCAN", "program": "dft", "as_run": ["Optical gap by G₀W₀ and the Bethe–Salpeter equation, in the DFT code, from r²SCAN's states on its structure from r²SCAN. Spin–orbit coupling, phonons and the ions' screening are left out."], "by_quantity": ["optical gap: G₀W₀ and the Bethe–Salpeter equation, for the lowest exciton, which may be dark or indirect; estimated for the indirect exciton, with the direct one at 4.38 eV"], "in_general": "The lowest singlet exciton's binding energy is taken off G₀W₀'s gap from r²SCAN, which copper can make 1 eV too low. Spin–orbit coupling, phonons and the ions' screening are left out. The result missed 45 measured optical gaps above 3 eV by 0.4 eV on average, against HSE06's 0.8. It was 0.3 eV too high in d⁰ and f⁰ oxides under 5 eV, probably partly because our basis is incomplete, and averaged 0.3 too low above 5 eV. The DFT code calculates the quasiparticle levels and solves the equation. Our own scripts extrapolate both in k-points and basis, subtract the binding from the gap, and use the Wannier–Mott formula for an exciton that is too wide.", "caveats": ["No parameter was fitted to measurement, but r²SCAN is G₀W₀'s usual start here because it came nearest to measured gaps in tests, which may have included this crystal."]}, "notes": ["Optical gap by G₀W₀ and the Bethe–Salpeter equation, in the DFT code, from r²SCAN's states on its structure from r²SCAN. Spin–orbit coupling, phonons and the ions' screening are left out."], "structure": {"cell": {"a": 14.967, "c": 4.707}, "sites": [["Cd", "4h", 0.0108, 0.3244, 0.4862], ["Cd", "4h", 0.1067, 0.8536, 0.4889], ["Cd", "4h", 0.2459, 0.6387, 0.4981], ["Ge", "1a", 0, 0, 0], ["Ge", "4h", 0.1042, 0.514, 0.9999], ["Ge", "4h", 0.1916, 0.2832, 0.0001], ["Ge", "4h", 0.2166, 0.4228, 0.4982], ["Ge", "4h", 0.3553, 0.463, 0.9926], ["B", "4h", 0.0272, 0.185, 0.9605], ["B", "4h", 0.1185, 0.708, 0.9735], ["O", "2g", 0, 0.5, 0.1769], ["O", "4h", 0.0219, 0.0952, 0.7983], ["O", "4h", 0.0343, 0.1784, 0.2562], ["O", "4h", 0.0506, 0.7666, 0.848], ["O", "4h", 0.1019, 0.6183, 0.8302], ["O", "4h", 0.1066, 0.2278, 0.8145], ["O", "4h", 0.1128, 0.433, 0.731], ["O", "4h", 0.1216, 0.7068, 0.273], ["O", "4h", 0.1429, 0.3493, 0.2668], ["O", "4h", 0.1859, 0.52, 0.2682], ["O", "4h", 0.2053, 0.7382, 0.835], ["O", "4h", 0.2568, 0.3291, 0.7271], ["O", "4h", 0.2813, 0.5033, 0.7277], ["O", "4h", 0.3127, 0.3943, 0.2622], ["O", "4h", 0.3993, 0.5585, 0.1639]], "relaxed_in": "r²SCAN", "starting_structure": "a measured one from the Crystallography Open Database"}, "values": {"optical_gap_by_G₀W₀_and_the_Bethe–Salpeter_equation_in_eV": "4.2 (estimated for the indirect exciton, with the direct one at 4.38 eV)", "energy_of_the_lowest_direct_exciton_by_G₀W₀_and_the_Bethe–Salpeter_equation_in_eV": 4.38, "excess_of_the_least_direct_gap_over_the_band_gap_by_G₀W₀_before_the_exciton_in_eV": 0.19, "binding_energy_of_the_exciton_that_the_optical_gap_counts_in_eV": 0.33, "band_gap_by_G₀W₀_before_the_exciton_in_eV": 4.53, "is_found_to_have_a_dark_or_weak_lowest_exciton_with_no_bright_line_within_0.4_eV_(counted_as_no_if_its_brightness_isn't_calculated)": false}, "notes_on_the_results": {"notes": ["Band gap by G₀W₀: 4.53 eV, indirect, from Z to Γ. The least direct gap is 4.71 eV, at Γ.", "On r²SCAN's bands, all moved by one shift, the equation binds the lowest singlet exciton by 0.34 eV below the least direct gap, with an electronic permittivity of 3.31 in the random-phase approximation, after numerical corrections to the 0.43 and 0.39 eV that meshes of 20 and 32 k-points give. On G₀W₀'s own levels, by a run on a coarse mesh, that becomes 0.33 eV.", "The lowest singlet is dark, with an oscillator strength under 0.0001 per nm³. It sets the optical gap all the same, since it can still absorb a little, by itself or with a phonon. No bright line lies below the direct gap.", "Optical gap: 4.20 eV, with a numerical error of about 0.08 eV. That is an estimate of the indirect exciton's energy. Only the direct exciton is calculated, which lies at 4.38 eV, and the indirect one is taken to be bound as strongly. A compact exciton gains less from an indirect gap, so the real edge may lie somewhat higher. Light makes an indirect exciton only with a phonon, so absorption begins weakly."], "on_the_method": {"caveats": ["Optical gap: 4.20 eV, with a numerical error of about 0.08 eV. That is an estimate of the indirect exciton's energy."], "uncertainty_of_the_calculation": {"optical gap": "0.08 eV"}}}, "run_times": {"this_calculation": ["G₀W₀@r²SCAN quasiparticle energies with their ground state, 5 runs (95 atoms): from 2.3 min (2 k-points, 3,001 bands, 105 eV screening cutoff) to 39 min (2 k-points, 10,463 bands, 260 eV screening cutoff) on 60 vCPUs (AMD EPYC), summing to 59 min.", "G₀W₀@r²SCAN quasiparticle energies with their ground state (95 atoms, 2 k-points, 2,819 bands, 100 eV screening cutoff): 2.9 min on 16 vCPUs (Intel Xeon).", "r²SCAN single point with band energies, 3 runs (95 atoms): from 40 s (12 k-points, bands at 3 k-points) to 2.9 min (40 k-points, bands at 53 k-points) on 16 vCPUs (AMD EPYC), summing to 5.0 min.", "r²SCAN DFPT permittivity and Born charges with their ground state (95 atoms, 32 k-points, 32-point k-mesh for the field's response in a reduced basis): 23 min on 32 vCPUs (AMD EPYC).", "BSE@r²SCAN singlet and triplet excitons with their ground state and RPA screening, 4 runs (95 atoms, 66 valence and 6 conduction bands, 847 empty bands in the screening, 50 eV screening cutoff): from 6.7 min (4 k-points) to 25 min (6 k-points) on 16 vCPUs, summing to 64 min.", "BSE@r²SCAN singlet and triplet excitons with their ground state and RPA screening (95 atoms, 32 k-points, 66 valence and 6 conduction bands, 847 empty bands in the screening, 50 eV screening cutoff): 78 min on 60 vCPUs (AMD EPYC).", "BSE@r²SCAN singlet and triplet excitons with their ground state and RPA screening, 2 runs (95 atoms): 35 min (20 k-points, 66 valence and 6 conduction bands, 847 empty bands in the screening, 50 eV screening cutoff) and 42 min (6 k-points, 169 valence and 23 conduction bands, 2,763 empty bands in the screening, 110 eV screening cutoff) on 32 vCPUs (AMD EPYC).", "BSE@r²SCAN singlet and triplet excitons with their ground state and RPA screening, out of memory (95 atoms, 6 k-points, 205 valence and 26 conduction bands, 2,763 empty bands in the screening, 110 eV screening cutoff): 2 s on 16 vCPUs (Intel Xeon).", "BSE@r²SCAN singlet and triplet excitons with their ground state and RPA screening, out of memory (95 atoms, 6 k-points, 205 valence and 26 conduction bands, 2,763 empty bands in the screening, 110 eV screening cutoff): 2 s on 60 vCPUs (AMD EPYC).", "BSE@G₀W₀@r²SCAN singlet exciton with its quasiparticle energies and ground state (95 atoms, 20 k-points, 66 valence and 6 conduction bands, 2,394 empty bands in the screening, 100 eV screening cutoff): 9.4 h on 32 vCPUs (AMD EPYC).", "Together these used 512 vCPU-hours."]}}